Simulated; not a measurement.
{"formula": "CrSnSe3", "space_group": "P2_1/m", "property": "Mössbauer parameters", "of": {"nucleus": "119Sn"}, "method": {"name": "r²SCAN+rVV10", "program": "dft", "known_error": "In our tests its isomer shifts missed 27 measured ones by 0.12 mm/s on average, and its splittings were typically a quarter off, and too large for tin(II)."}, "notes": ["The parameters are for atoms at rest. Velocities are for the γ ray of 23.87 keV. The splitting has the sign of eQVzz, for the excited level's tabulated quadrupole moment Q of −132 mb (Stone, IAEA, INDC(NDS)-0833, 2021).", "The hyperfine field rests on the calculated magnetic order, leaves out its orbital and dipolar parts, and isn't given as a value. At Sb in Pd₂MnSb it was 15% too large (Phys. Rev. C 13, OSTI 7362589).", "The isomer shift is against CaSnO₃ or SnO₂, from the density at the nucleus by a straight line that is fitted to the measured shifts of 27 sites. How well it ranks similar crystals hasn't been tested.", "Spin–orbit coupling is left out, which can move the gradients at and beside Sn. In our tests it moved some heavy elements' by next to nothing, and Bi's in Bi₂Se₃ by over half.", "The gradients are those of the magnetic state, whose order, uneven filling of the orbitals or slight distortion can give a site a gradient or an asymmetry that the structure's symmetry forbids.", "The remaining notes are on the crystal's structure and ground state.", "Without a U, r²SCAN+rVV10 can turn an insulating sulfide or selenide with moments into a metal, as r²SCAN did GaV₄S₈ in our tests, though most such metals had no gap in HSE06 either.", "r²SCAN+rVV10 can give a metal moments that are too large, or that the real one lacks, and can choose the wrong order."], "values": {"sites": {"Sn": {"isomer_shift_mm_per_s": 2.53, "quadrupole_splitting_mm_per_s": 0.39, "Vzz_1e21_V_per_m2": -4.48, "asymmetry": 0.57, "Vzz_axis": "at 31° to its shortest bond (to Se)", "contact_hyperfine_field_T": null}}}, "structure": {"cell": {"a": 6.701, "b": 3.796, "c": 9.208, "beta": 89.25}, "sites": [["Cr", "2e", 0.0767, 0.25, 0.3313], ["Sn", "2e", 0.4257, 0.25, 0.7038], ["Se", "2e", 0.0627, 0.25, 0.8197], ["Se", "2e", 0.3756, 0.25, 0.1579], ["Se", "2e", 0.7732, 0.25, 0.5095]], "relaxed_in": "r²SCAN+rVV10", "starting_structure": "a calculated one from the Alexandria database"}, "ground_state": {"method": "r²SCAN+rVV10", "program": "dft", "energy_above_hull_meV_per_atom": 39, "magnetic_order": "antiferromagnetic"}, "notes_on_the_results": {"notes": ["At Sn the calculation gives a contact hyperfine field of size 147.4 T.", "By Löwdin's projections, Sn's valence shell holds 1.56 s and 1.95 p electrons, of which the p orbital along the axis of Vzz holds 0.67 electrons, and the two across it 0.64 each on average. These counts move charge from anions to cations, so they compare only between sites with like neighbours, and to about 0.03 electron. In our tests an imbalance of under 0.2 electron followed the gradient poorly. In a few test crystals an s electron was worth about +3.6 mm/s of shift, and a p electron −0.4."]}, "run_times": {"this_property": ["r²SCAN+rVV10 single point with electric field gradients, 2 runs (10 atoms, spin-polarised): 4.1 min (770 k-points) and 7.6 min (1,680 k-points) on 16 vCPUs (AMD EPYC).", "r²SCAN+rVV10 single point (10 atoms, 396 k-points, spin-polarised): 2.3 min on 16 vCPUs (AMD EPYC).", "Together these used 3.7 vCPU-hours."]}}